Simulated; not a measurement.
{"formula": "Zr3RhPt2In2Al", "space_group": "Amm2", "property": "Bader charges", "method": {"name": "r²SCAN, with Bader's analysis of the density", "program": "our DFT code", "known_error": "In our tests on over 100 crystals, our DFT code's and VASP's mean charges of an element differed by 0.01 e in the median, and by about 0.3 e at most, in perchlorates, where our DFT code's match a calculation with all the electrons."}, "notes": ["A Bader charge is not an oxidation state: in a salt it's usually smaller, and in an alloy it also counts how the atoms share the space.", "Our own script averages the atoms' charges, and gives any maximum of the density on a bond between two like atoms of a non-metal or metalloid to those atoms.", "Electrons between the atoms, as in an electride, count as an atom's unless the density has a maximum there.", "The values leave out spin–orbit coupling."], "values": {"mean_charges_e": {"Zr": 1.69, "Rh": -2.09, "Pt": -2.31, "In": 0.0, "Al": 1.64}, "mean_basin_volumes_Å3": {"Zr": 14.3, "Rh": 24.1, "Pt": 27.2, "In": 19.8, "Al": 8.0}}, "structure": {"cell": {"a": 3.564, "b": 12.901, "c": 7.345}, "sites": [["Zr", "2a", 0, 0, 0], ["Zr", "4d", 0, 0.194, 0.3875], ["Rh", "2a", 0, 0, 0.5661], ["Pt", "4e", 0.5, 0.1615, 0.1036], ["In", "4e", 0.5, 0.1311, 0.7254], ["Al", "2b", 0.5, 0, 0.3308]], "relaxed_in": "r²SCAN", "starting_structure": "a calculated one from the Open Quantum Materials Database"}, "ground_state": {"method": "r²SCAN", "program": "our DFT code", "energy_above_hull_meV_per_atom": 2, "magnetic_order": "none"}, "run_times": {"this_property": ["Our DFT code, r²SCAN single point with Bader charges (9 atoms, 540 k-points): 49 s on 4 vCPUs (AMD EPYC)."]}}